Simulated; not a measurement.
{"formula": "MoN2F4", "space_group": "P-1", "property": "effective masses", "method": {"name": "r²SCAN+U+rVV10 without spin–orbit coupling or phonons, as the bare bands' conductivity masses, averaged over each edge's carriers at 300 K", "program": "The DFT code and BoltzTraP2 26.3.1"}, "notes": ["A carrier's mass is the harmonic mean over directions.", "The distance to the next band is the least at one k-point, among the states within 0.1 eV of the edge.", "The moments are held in their order, which a real crystal may have lost at 300 K. Another order, even of nearly the same energy, can halve or double a heavy mass.", "Values are capped at 50 mₑ. A heavier mass is only rough, and the interpolation's noise can make it far too light.", "The magnetic cell is 4 times as large as the crystal's primitive cell. That folds the bands, so the next band can be the same one, brought from another wavevector.", "These masses can depend strongly on the U, and with the same U two codes differed by a quarter in one of our tests. Real carriers in such a crystal may hop as small polarons, which are left out.", "The remaining notes are on the crystal's structure and ground state.", "r²SCAN+U+rVV10 can choose the wrong magnetic order, or give one to a crystal that really has none."], "caution": "Some of these results are doubtful; see the notes after them.", "structure": {"cell": {"a": 3.276, "b": 4.461, "c": 8.276, "alpha": 114.96, "beta": 91.38, "gamma": 91.27}, "sites": [["Mo", "1a", 0, 0, 0], ["N", "2i", 0.5389, 0.1103, 0.4897], ["F", "2i", -0.0034, 0.7877, 0.1535], ["F", "2i", 0.4999, 0.7358, 0.8681]], "relaxed_in": "r²SCAN+U+rVV10 (U = 2.7 eV on Mo)", "starting_structure": "a calculated one from the Alexandria database"}, "values": {"electron_mass_mₑ": "over 50", "electron_masses_by_direction_mₑ": {"at 5° from the normal to the bc plane": 30, "at 4° from b": "over 50", "normal to the ab plane": "over 50"}, "electron_density_of_states_mass_mₑ": 28, "effective_density_of_conduction_states_at_300_K_per_cm3": 3.7e+21, "distance_to_the_next_conduction_band_of_its_spin_eV": 0.0, "hole_mass_mₑ": "over 50", "hole_masses_by_direction_mₑ": {"along a": 22, "at 2° from b": "over 50", "normal to the ab plane": "over 50"}, "hole_density_of_states_mass_mₑ": 22, "effective_density_of_valence_states_at_300_K_per_cm3": 2.6e+21, "distance_to_the_next_valence_band_of_its_spin_eV": 0.0}, "ground_state": {"method": "r²SCAN+U+rVV10", "program": "dft", "energy_above_hull_meV_per_atom": 70, "magnetic_order": "antiferromagnetic"}, "notes_on_the_results": {"notes": ["Electrons: 30.2 mₑ at 5° from the normal to the bc plane, 140 at 4° from b and 11000 normal to the ab plane, with a harmonic mean of 74. Their density-of-states mass, with all bands and valleys, is 28.1 mₑ. At the edge's own wavevector, the next band of its spin lies 0.01 eV higher. Among the states within 0.1 eV of the edge, that vertical distance falls to zero.", "Holes: 22.3 mₑ along a, 520 at 2° from b and 5000 normal to the ab plane, with a harmonic mean of 64. Their density-of-states mass, with all bands and valleys, is 22.0 mₑ. Two bands of one spin meet at the edge.", "The remaining notes are on the crystal's structure and ground state.", "The gap in r²SCAN+U+rVV10 may be too narrow, but a U on Mo or W can also open a gap in a crystal that is really a metal.", "A U works against bonds between atoms of Mo or W, and favours moments in their place: in our tests with r²SCAN, it removed the pairs of MoO₂'s measured structure, and took the real La₂Mo₂O₇ from 9 to 67 meV per atom above the hull. Here such atoms have moments and lie near enough to bond, so those moments, the structure and any gap may be false, and the crystal may seem more stable than it is."], "on_the_method": {"known_error": "We have no test on magnets or on bands as narrow as its electrons' and holes', whose masses depend strongly on the functional and the U, and whose real carriers often hop as small polarons."}}, "run_times": {"this_property": ["r²SCAN+U+rVV10 single point with band energies, 5 runs (28 atoms, 96 k-points, spin-polarised): from 24 s (bands at 1 k-point) to 93 s (bands at 320 k-points) on 16 vCPUs (AMD EPYC), summing to 4.5 min.", "BoltzTraP2, band interpolation and Boltzmann transport (28 atoms, 8 bands, 74 irreducible k-points): 3 s on 4 vCPUs (AMD EPYC).", "Together these used 72 vCPU-minutes."]}}